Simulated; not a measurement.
{"formula": "Hf2PtAg3", "space_group": "P4mm", "property": "orbital make-up of the electronic states", "method": {"name": "r²SCAN, with Löwdin's projections of the states", "program": "our DFT code", "known_error": "In our tests on 61 crystals, our DFT code and VASP agreed within 0.05 eV on a centre and 1 point on a share nine times in ten, but another choice of orbitals often changes a share by 10 to 60% of itself, and typically moves a centre by 0.1 eV, or by 0.3 for an early metal's d and 0.7 for a metal's p."}, "notes": ["Our DFT code projects the states on free atoms' orbitals, made orthogonal by Löwdin's method, and our own script averages over energy, so counts and shares are approximate.", "A shell's centre is the mean energy of the middle 80% of its filled states, over all its element's atoms, and its marks are the means around their 10% and 90% points. Its count includes its share of the bonds, so a formally empty shell has one too.", "Energies are from the Fermi level, and states are counted down to −12 eV, or −17 for Hf 5d. A shell may have gaps between its marks, so its centre is a mean and needn't be a level. Weight in a distant band can pull a mark far out, and the centre too.", "Densities of states are of both spins, and are converged to about 5%, except beside narrow peaks and in dips. Those at the Fermi level are averaged over about 0.1 eV, so beside a steep edge they take in its tail.", "The rest of the states lies in shells that aren't named, such as most elements' outer s, or in no orbital, as between the atoms. Most metals' empty p shells aren't projected on, so their neighbours' counts and shares take in part of that weight.", "These states are calculated without spin–orbit coupling, which would split Hf 5d and Pt 5d.", "The remaining notes are on the crystal's structure and ground state.", "r²SCAN can give a metal moments that are too large, or that the real one lacks, and can choose the wrong order."], "caution": "The crystal's structure or ground state is in some doubt; see the notes after the results.", "values": {"filled_shells": {"Hf 5d": {"electrons_per_atom": 3.1, "centre_eV": -2.8, "lower_mark_eV": -6.3, "upper_mark_eV": -0.4}, "Pt 5d": {"electrons_per_atom": 8.9, "centre_eV": -3.75, "lower_mark_eV": -5.7, "upper_mark_eV": -2.3}, "Ag 4d": {"electrons_per_atom": 9.7, "centre_eV": -5.65, "lower_mark_eV": -6.6, "upper_mark_eV": -4.2}}, "states_at_the_fermi_level_per_eV_per_atom": 0.27, "mean_states_per_eV_per_atom_in_ranges_from_the_fermi_level": {"−1.5 to 0 eV": 0.42, "−0.3 to 0 eV": 0.42, "0 to 0.3 eV": 0.25, "0 to 1.5 eV": 0.54}, "shares_at_the_fermi_level_percent": {"Hf 5d": 59, "Pt 5d": 7, "Ag 4d": 5, "the rest": 30}, "states_at_the_fermi_level_per_eV_per_atom_of_its_element": {"Hf 5d": 0.48, "Pt 5d": 0.11, "Ag 4d": 0.025}}, "structure": {"cell": {"a": 3.51, "c": 8.793}, "sites": [["Hf", "1a", 0, 0, 0], ["Hf", "1b", 0.5, 0.5, 0.4799], ["Pt", "1a", 0, 0, 0.3359], ["Ag", "1a", 0, 0, 0.6656], ["Ag", "1b", 0.5, 0.5, 0.1617], ["Ag", "1b", 0.5, 0.5, 0.8232]], "relaxed_in": "r²SCAN", "starting_structure": "a calculated one from the Open Quantum Materials Database"}, "ground_state": {"method": "r²SCAN", "program": "our DFT code", "energy_above_hull_meV_per_atom": 83, "magnetic_order": "antiferromagnetic", "kind_of_order_is_decided_in_this_method": false}, "notes_on_the_results": {"notes": ["Within 1.5 eV of the Fermi level the density of states, per eV and atom and averaged over about 0.1 eV, is highest (1.13) at the upper end of that range. Within 1.5 eV of the Fermi level it is lowest (0.23) at +0.10 eV.", "The remaining notes are on the crystal's structure and ground state.", "The magnetic order is undecided, since the lowest states are too close to rank with confidence."]}, "run_times": {"this_property": ["Our DFT code, r²SCAN single point with density of states (12 atoms, 300 k-points, 1,444-point k-mesh for the density of states, spin-polarised): 93 s on 16 vCPUs (AMD EPYC)."]}}